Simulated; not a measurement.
{"formula": "Mg6Cu2Ag", "space_group": "Immm", "property": "relaxed structure and formation energy", "method": {"name": "r²SCAN", "program": "dft", "known_error": "On alloys and other crystals with few anions or none in our tests, it missed measured formation enthalpies by 0.05 eV per atom and volumes by 1.5% on average. Its competing phases and elements may have used any of our builds. Put on one zero, their energies agreed within 0.13 meV per atom in nine of ten, but about one magnetic run in fifty ended in another state."}, "notes": ["A learned potential took the relaxation's first steps, and DFT finished it. No distortion of lower symmetry was looked for, except any that an order of spins or orbitals brings, so the crystal may be unstable against one.", "The hull is built from a list of measured and predicted phases of these elements, in the same method. Most of those were relaxed by a learned potential and then loosely by DFT, which in a few left the potential's cell as it was.", "In our tests the cohesive energies of 22 transition metals missed by 0.4 eV per atom on average, and a compound carries its elements' errors in proportion.", "The states at the Fermi level are averaged over about 0.1 eV.", "A label such as Mg1 counts that element's sites, in the structure's order.", "The formation energy is relative to hcp Mg, fcc Cu and fcc Ag.", "Our list of phases has no other structure of this formula, so none was compared."], "structure": {"cell": {"a": 8.324, "b": 8.654, "c": 9.32}, "sites": [["Mg", "8l", 0, 0.2048, 0.1694], ["Mg", "8m", 0.3018, 0, 0.2487], ["Mg", "8n", 0.3143, 0.2825, 0], ["Cu", "4e", 0.1568, 0, 0], ["Cu", "4i", 0, 0, 0.3723], ["Ag", "2b", 0, 0.5, 0.5], ["Ag", "2d", 0.5, 0, 0.5]], "relaxed_in": "r²SCAN", "before_relaxation": {"source": "a calculated one from the Alexandria database", "space_group": "Immm", "cell": {"a": 8.336, "b": 8.73, "c": 9.462}, "sites": [["Mg", "8l", 0, 0.2042, 0.1689], ["Mg", "8m", 0.302, 0, 0.2494], ["Mg", "8n", 0.3134, 0.2826, 0], ["Cu", "4e", 0.1596, 0, 0], ["Cu", "4i", 0, 0, 0.3721], ["Ag", "2b", 0, 0.5, 0.5], ["Ag", "2d", 0.5, 0, 0.5]]}}, "values": {"formation_energy_eV_per_atom": -0.091, "energy_above_hull_meV_per_atom": 25, "cohesive_energy_eV_per_atom": 2.42, "band_gap_eV": 0.0, "states_at_fermi_level_per_eV_per_atom": 0.28, "unenhanced_sommerfeld_coefficient_mJ_per_K2_per_mol_of_atoms": 0.66, "density_g_per_cm3": 3.77, "volume_Å3_per_atom": 18.65, "magnetic_order": "none", "dimensions_of_bonding": 3, "is_polar": false, "nearest_neighbours_Å": {"Cu–Cu": 2.38, "Mg–Cu": 2.59, "Mg–Ag": 2.84}, "neighbours": {"Mg1": "3 Cu (1 at 2.59 and 2 at 2.71 Å), 1 Ag at 3.00 Å and 10 Mg at 3.13 to 3.54 Å", "Mg2": "2 Cu at 2.61 and 2.76 Å, 2 Ag at 2.84 and 2.86 Å and 9 Mg at 3.14 to 3.37 Å", "Mg3": "3 Cu (2 at 2.71 and 1 at 2.77 Å), 2 Ag at 2.89 and 3.22 Å and 9 Mg at 3.09 to 3.45 Å", "Cu1": "1 Cu at 2.61 Å, 8 Mg (2 at 2.61, 4 at 2.71 and 2 at 2.77 Å) and 1 Ag at 2.86 Å", "Cu2": "1 Cu at 2.38 Å and 8 Mg (2 at 2.59, 4 at 2.71 and 2 at 2.76 Å)", "Ag1": "8 Mg (4 at 2.84 and 4 at 2.89 Å) and 2 Cu at 2.86 Å", "Ag2": "12 Mg (4 at 2.86, 4 at 3.00 and 4 at 3.22 Å) [icosahedron]"}, "lowest_mixture_of_other_formulas": [{"formula": "Mg2Cu", "space_group": "Fddd", "share_of_atoms": 0.667, "formation_energy_eV_per_atom": -0.095, "structure_is_from": "the Materials Project"}, {"formula": "Mg2Ag", "space_group": "Fd-3m", "share_of_atoms": 0.333, "formation_energy_eV_per_atom": -0.16, "structure_is_from": "Alexandria"}], "energy_above_that_mixture_meV_per_atom": 25}, "notes_on_the_results": {"notes": ["No lower state came from starting with parallel spins.", "Its electrons could fill whole bands, but these overlap the next by at least 1.80 eV."]}, "run_times": {"relaxation_and_ground_state": ["The learned potential PET-MAD, first guess at the structure, which DFT may not use (18 atoms): 11 s on 4 vCPUs (AMD EPYC).", "r²SCAN single point, 2 runs (18 atoms): 28 s (108 k-points, light settings) and 43 s (3×3×3 k-mesh, spin-polarised) on 4 vCPUs (Intel Xeon).", "r²SCAN single point, 3 runs (18 atoms): from 8 s (108 k-points, spin-polarised, light settings) to 21 s (288 k-points) on 16 vCPUs, summing to 40 s.", "r²SCAN relaxation, 2 runs (18 atoms, 4 steps): 19 s (5×5×5 k-mesh) and 46 s (288 k-points) on 16 vCPUs.", "r²SCAN single point with band energies (18 atoms, 5×5×5 k-mesh, bands at 153 k-points): 14 s on 16 vCPUs (AMD EPYC).", "Together these used 37 vCPU-minutes."]}}